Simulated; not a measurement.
{"formula": "SrZr4(PO4)6", "space_group": "R-3", "property": "electric field gradients and quadrupole couplings", "method": {"name": "r²SCAN", "program": "dft", "known_error": "In our tests on 74 crystals, 83 quadrupole couplings of various elements lay typically 10% from the measured ones, and within 25% four times in five, though small ones can be far off."}, "notes": ["The gradients are for atoms at rest. Vzz is the tensor's principal value of largest size. A coupling is the size of eQVzz/h, for the isotope's tabulated quadrupole moment Q (Stone, IAEA, INDC(NDS)-0833, 2021). A site's number counts its element's sites in the structure's order.", "The remaining notes are on the crystal's structure and ground state.", "The gap in r²SCAN is typically 20 to 30% too narrow, by our tests."], "structure": {"cell": {"a": 8.737, "c": 23.458}, "sites": [["Sr", "3a", 0, 0, 0], ["Zr", "6c", 0, 0, 0.1495], ["Zr", "6c", 0, 0, 0.3559], ["P", "18f", 0.0083, 0.2907, 0.7476], ["O", "18f", 0.0026, 0.1823, 0.088], ["O", "18f", 0.0034, 0.8085, 0.1972], ["O", "18f", 0.057, 0.2202, 0.4029], ["O", "18f", 0.0654, 0.2187, 0.6975]], "relaxed_in": "r²SCAN", "starting_structure": "a calculated one from the Materials Project"}, "values": {"sites": {"Sr": {"Vzz_1e21_V_per_m2": -11.8, "asymmetry": 0.0, "isotope": "87Sr", "quadrupole_coupling_size_MHz": 86.9, "highest_NQR_line_MHz": 14.5}, "Zr1": {"Vzz_1e21_V_per_m2": -3.82, "asymmetry": 0.0, "isotope": "91Zr", "quadrupole_coupling_size_MHz": 16.3, "highest_NQR_line_MHz": 4.88}, "Zr2": {"Vzz_1e21_V_per_m2": 2.33, "asymmetry": 0.0, "isotope": "91Zr", "quadrupole_coupling_size_MHz": 9.9, "highest_NQR_line_MHz": 2.97}, "P": {"Vzz_1e21_V_per_m2": 0.81, "asymmetry": 0.78}, "O1": {"Vzz_1e21_V_per_m2": 9.03, "asymmetry": 0.27, "Vzz_axis": "towards a neighbouring P", "isotope": "17O", "quadrupole_coupling_size_MHz": 5.59, "highest_NQR_line_MHz": 1.65}, "O2": {"Vzz_1e21_V_per_m2": 9.16, "asymmetry": 0.06, "Vzz_axis": "towards a neighbouring P", "isotope": "17O", "quadrupole_coupling_size_MHz": 5.67, "highest_NQR_line_MHz": 1.7}, "O3": {"Vzz_1e21_V_per_m2": 9.11, "asymmetry": 0.04, "Vzz_axis": "towards a neighbouring P", "isotope": "17O", "quadrupole_coupling_size_MHz": 5.64, "highest_NQR_line_MHz": 1.69}, "O4": {"Vzz_1e21_V_per_m2": 8.98, "asymmetry": 0.17, "Vzz_axis": "towards a neighbouring P", "isotope": "17O", "quadrupole_coupling_size_MHz": 5.56, "highest_NQR_line_MHz": 1.66}}}, "ground_state": {"method": "r²SCAN", "program": "dft", "energy_above_hull_meV_per_atom": 0, "magnetic_order": "none"}, "notes_on_the_results": {"notes": ["By Löwdin's projections, O1's p orbital along the axis of Vzz holds 1.55 electrons, and the two across it 1.78 each on average; O2's p orbital along the axis of Vzz holds 1.54 electrons, and the two across it 1.77 each on average; O3's p orbital along the axis of Vzz holds 1.55 electrons, and the two across it 1.77 each on average. These counts move charge from anions to cations, so they compare only between sites with like neighbours, and to about 0.03 electron. They can explain a change of tens of percent in a gradient, but no smaller one."]}, "run_times": {"this_property": ["r²SCAN single point with electric field gradients (35 atoms, 98 k-points): 6 s on 16 vCPUs (AMD EPYC).", "r²SCAN single point (35 atoms, 98 k-points): 12 s on 16 vCPUs (AMD EPYC).", "Together these used 4.8 vCPU-minutes."]}}